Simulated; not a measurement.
{"formula": "Sc3Pt5", "space_group": "Cmmm", "property": "optical response and colour of a metal", "method": {"name": "r²SCAN", "program": "dft", "known_error": "In our tests on 21 metals, its reflectance near 633 nm missed the measured one by 4 percentage points in the median, but by 19 to 28 in copper, TiN and AuAl₂, and in an earlier test by 38 in VN."}, "notes": ["The spectrum is that of independent particles, without local fields or spin–orbit coupling. The free electrons' damping isn't calculated, but taken as 0.1 eV. The transitions between bands are smeared by 0.1 eV, and their lifetimes, which would smooth peaks and dips, are left out.", "A reflectance is a flat surface's at normal incidence, and the colour is that of its mirror reflection in daylight. They and ε are means over polarisations. The film is free-standing and has that mean ε, and the sunlight is AM1.5G. The sphere is far smaller than the wavelength, and a value for a range is a mean over photon energy.", "The lowest plasmon is taken as the first energy at which ε₁ rises through zero with an ε₂ under 2, or under 5 if that zero is sharp. The strongest peak of energy loss can lie far higher. Over 8 eV ε₁ often grazes zero, so the plasmon can be many eV wide, and another zero could have counted. Its energy hasn't been tested against measurement."], "values": {"unscreened_plasma_energy_of_free_electrons_eV": 3.9, "least_unscreened_plasma_energy_over_polarisations_eV": 3.18, "polarisation_of_plasmon_and_onset": "along a", "lowest_plasmon_eV": 11.83, "interband_onset_eV": null, "reflectance_percent": {"450 nm": 50, "550 nm": 49, "633 nm": 55, "650 nm": 56}, "permittivity_at_633_nm": {"ε1": -1.6, "ε2": 20}, "interband_ε2": {"0.5 eV": 75, "0.75 eV": 43, "1 eV": 34, "1.25 eV": 33, "1.5 eV": 26, "2 eV": 19, "3 eV": 14, "5 eV": 14}, "plasmonic_quality_−ε1/ε2_at_633_nm": 0.08, "colour_CIELAB": {"L*": 76, "a*": 3, "b*": 1, "C*": 3}, "sunlight_absorbed_by_an_opaque_piece_percent": 43, "daylight_through_a_10_nm_film_percent": 26, "width_of_hyperbolic_range_eV": 0.0, "absorption_of_a_small_sphere_in_water_um2_per_um3": {"400 to 700 nm": 15, "700 to 1350 nm": 4.9}, "mean_interband_ε2_from_800_to_2500_nm": 39}, "structure": {"cell": {"a": 7.526, "b": 8.286, "c": 4.286}, "sites": [["Sc", "2a", 0, 0, 0], ["Sc", "4j", 0, 0.2885, 0.5], ["Pt", "2b", 0.5, 0, 0], ["Pt", "4e", 0.25, 0.25, 0], ["Pt", "4h", 0.2157, 0, 0.5]], "relaxed_in": "r²SCAN", "starting_structure": "a calculated one from the Alexandria database"}, "ground_state": {"method": "r²SCAN", "program": "dft", "energy_above_hull_meV_per_atom": 30, "magnetic_order": "none"}, "notes_on_the_results": {"notes": ["The free electrons' plasma energy is 3.90 eV (4.4 along a, 3.2 along b and 4.0 along c). The plasmon is given for light polarised along a, where the crystal conducts best. That polarisation's ε₁ first rises through zero at 2.06 eV, but with an ε₂ of 15 that is too damped to count as a plasmon. The lowest zero that is sharp, or has little loss, is the plasmon at 11.83 eV.", "For light polarised along a, the ε₂ of the transitions between bands is already over 1 at 0.3 eV, the lowest energy that is looked at, so no onset is given. A clear window, in which it stays under 1 just above the plasmon, is looked for only where the plasmon lies under 5 eV.", "At 633 nm, depending on the polarisation, it reflects 54% along a, 57% along b and 54% along c, a contrast of 4 points by the unrounded values.", "The absorption of a small sphere of it in water has no strong, clear peak between 0.5 and 5 eV, but rises to 38 μm² per μm³ by 5 eV. The sphere's plasmon needs ε₁ near −3.5 and a small ε₂.", "From 4.25 eV to 5.05 eV, ε₁ is negative for one polarisation and positive for another, and that is the widest of several such stretches. But to count as hyperbolic it has to be larger in size than ε₂ in both, and no such range is 0.05 eV wide. Within that stretch it comes nearest at 4.91 eV, where ε is 1.7 + 14i along a, −1.4 + 13i along b and −1.6 + 14i along c."]}, "run_times": {"this_property": ["r²SCAN single point with independent-particle optics (8 atoms, 448 k-points, 112-point k-mesh for the optics, 144 bands, k·p interpolation between the k-points): 99 s on 4 vCPUs (AMD EPYC)."]}}